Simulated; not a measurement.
{"formula": "Hf2Nb2In", "space_group": "I4/mmm", "property": "relaxed structure and formation energy", "method": {"name": "r²SCAN", "program": "dft", "known_error": "On alloys and other crystals with few anions or none in our tests, it missed measured formation enthalpies by 0.05 eV per atom and volumes by 1.5% on average. Its competing phases and elements may have used any of our builds. Put on one zero, their energies agreed within 0.13 meV per atom in nine of ten, but about one magnetic run in fifty ended in another state."}, "notes": ["A learned potential took the relaxation's first steps, and DFT finished it. No distortion of lower symmetry was looked for, except any that an order of spins or orbitals brings, so the crystal may be unstable against one.", "The values with spin–orbit coupling rest on a further run, with no atom moved. All the others leave it out.", "The hull is built from a list of measured and predicted phases of these elements, in the same method. Most of those were relaxed by a learned potential and then loosely by DFT, which in a few left the potential's cell as it was.", "In our tests the cohesive energies of 22 transition metals missed by 0.4 eV per atom on average, and a compound carries its elements' errors in proportion.", "The states at the Fermi level are averaged over about 0.1 eV.", "The formation energy is relative to hcp Hf, bcc Nb and tetragonal In.", "Our list of phases has no other structure of this formula, so none was compared."], "structure": {"cell": {"a": 3.432, "c": 17.211}, "sites": [["Hf", "4e", 0, 0, 0.3909], ["Nb", "4e", 0, 0, 0.2061], ["In", "2a", 0, 0, 0]], "relaxed_in": "r²SCAN", "before_relaxation": {"source": "a guess, made by putting other elements into another crystal's structure, and relaxing or resizing it with learned potentials", "space_group": "I4/mmm", "cell": {"a": 3.432, "c": 17.232}, "sites": [["Hf", "4e", 0, 0, 0.3917], ["Nb", "4e", 0, 0, 0.2061], ["In", "2a", 0, 0, 0]]}}, "values": {"formation_energy_eV_per_atom": -0.154, "energy_above_hull_meV_per_atom": 0, "cohesive_energy_eV_per_atom": 5.75, "band_gap_eV": 0.0, "states_at_fermi_level_per_eV_per_atom": 0.81, "unenhanced_sommerfeld_coefficient_mJ_per_K2_per_mol_of_atoms": 1.9, "density_g_per_cm3": 10.77, "volume_Å3_per_atom": 20.27, "magnetic_order": "none", "formation_energy_with_spin_orbit_eV_per_atom": -0.156, "band_gap_with_spin_orbit_eV": 0.0, "states_at_fermi_level_with_spin_orbit_per_eV_per_atom": 0.81, "dimensions_of_bonding": 3, "is_polar": false, "nearest_neighbours_Å": {"Nb–Nb": 2.86, "Hf–Nb": 2.95, "Hf–In": 3.07}, "neighbours": {"Hf": "5 Nb (4 at 2.95 and 1 at 3.18 Å), 4 In at 3.07 Å and 5 Hf (4 at 3.43 and 1 at 3.75 Å)", "Nb": "8 Nb (4 at 2.86 and 4 at 3.43 Å), 5 Hf (4 at 2.95 and 1 at 3.18 Å) and 1 In at 3.55 Å", "In": "8 Hf at 3.07 Å, 4 In at 3.43 Å and 2 Nb at 3.55 Å"}, "lowest_mixture_of_other_formulas": [{"formula": "Hf2NbIn", "space_group": "P4/mmm", "share_of_atoms": 0.8, "formation_energy_eV_per_atom": -0.183, "structure_is_from": "OQMD"}, {"formula": "Nb", "share_of_atoms": 0.2}], "energy_above_that_mixture_meV_per_atom": -7}, "notes_on_the_results": {"notes": ["The relaxed crystal is itself among the listed phases, one built by analogy with a form of Hf₂Nb₂Rh.", "No lower state came from starting with parallel or opposed spins."]}, "run_times": {"relaxation_and_ground_state": ["The learned potential PET-MAD, first guess at the structure, which DFT may not use (5 atoms): 12 s on 4 vCPUs (Intel Xeon).", "r²SCAN single point, 17 runs: from 6 s (5 atoms, 400 k-points, light settings) to 34 s (10 atoms, 200 k-points, spin-polarised, light settings) on 4 vCPUs, summing to 3.8 min.", "r²SCAN single point (10 atoms, 196 k-points, spin-polarised, light settings): 12 s on 16 vCPUs (AMD EPYC).", "r²SCAN relaxation (5 atoms, 512 k-points, 6 steps): 13 s on 4 vCPUs (AMD EPYC).", "r²SCAN single point with band energies (5 atoms, 512 k-points, bands at 198 k-points): 20 s on 4 vCPUs (Intel Xeon).", "r²SCAN single point with density of states (5 atoms, 243 k-points, 1,944-point k-mesh for the density of states): 14 s on 4 vCPUs (AMD EPYC).", "r²SCAN+SOC single point with density of states (5 atoms, 243 k-points, 1,944-point k-mesh for the density of states): 15 s on 16 vCPUs (AMD EPYC).", "Together these used 26 vCPU-minutes."]}}